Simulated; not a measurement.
{"formula": "LiHoZrS4", "space_group": "Imma", "property": "effective masses", "method": {"name": "r²SCAN without spin–orbit coupling or phonons, as the bare bands' conductivity masses, averaged over each edge's carriers at 300 K", "program": "Our DFT code and BoltzTraP2 26.3.1", "known_error": "We have no test with 4f electrons in the core, and in our tests against HSE06 with spin–orbit coupling, r²SCAN's mean masses were 8% off for the electrons of 12 semiconductors and 13% off for the holes of nine, which were mostly too light."}, "notes": ["A carrier's mass is the harmonic mean over directions.", "The distance to the next band is the least at one k-point, among the states within 0.1 eV of the edge.", "Real 4f levels, which are left out, can lie within the gap, and then take the place of a band edge.", "The remaining notes are on the crystal's structure and ground state.", "Ho is calculated as trivalent, with its 4f electrons held in the core, so their moment and levels are left out. Its PAW file is pslibrary's, regenerated with an added f projector that was set by agreement with VASP.", "The gap in r²SCAN is typically 20 to 30% too narrow, by our tests."], "values": {"electron_mass_mₑ": 0.56, "electron_masses_by_direction_mₑ": {"along a": 0.33, "along b": 0.68, "along c": 1.2}, "electron_density_of_states_mass_mₑ": 0.59, "effective_density_of_conduction_states_at_300_K_per_cm3": 1.1e+19, "conduction_bottom_at": "Γ", "distance_to_the_next_conduction_band_eV": 0.2, "hole_mass_mₑ": 0.83, "hole_masses_by_direction_mₑ": {"along a": 0.44, "along c": 1.2, "along b": 2.0}, "hole_density_of_states_mass_mₑ": 0.95, "effective_density_of_valence_states_at_300_K_per_cm3": 2.3e+19, "valence_top_at": "Γ", "distance_to_the_next_valence_band_eV": 0.03}, "structure": {"cell": {"a": 7.558, "b": 7.824, "c": 10.91}, "sites": [["Li", "4e", 0, 0.25, 0.6212], ["Ho", "4a", 0, 0, 0], ["Zr", "4c", 0.25, 0.25, 0.25], ["S", "8h", 0, 0.0223, 0.2492], ["S", "8i", 0.2449, 0.25, 0.0154]], "relaxed_in": "r²SCAN", "starting_structure": "a calculated one from the Alexandria database"}, "ground_state": {"method": "r²SCAN", "program": "our DFT code", "energy_above_hull_meV_per_atom": 0, "magnetic_order_without_4f_moments": "none"}, "run_times": {"this_property": ["Our DFT code, r²SCAN single point with band energies (14 atoms, 3×3×3 k-mesh, bands at 38 k-points): 22 s on 4 vCPUs (Intel Xeon).", "Our DFT code, r²SCAN single point with band energies, 5 runs (14 atoms, 3×3×3 k-mesh): from 8 s (bands at 111 k-points) to 23 s (bands at 320 k-points) on 16 vCPUs (Intel Xeon), summing to 65 s.", "BoltzTraP2, band interpolation and Boltzmann transport (14 atoms, 5 bands, 563 irreducible k-points): 15 s on 4 vCPUs (AMD EPYC).", "Together these used 20 vCPU-minutes."]}}